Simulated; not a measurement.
{"formula": "ZnF2", "space_group": "Cmce", "property": "band gap", "method": {"name": "HSE06, without phonons or spin–orbit coupling, but for the values that name the coupling", "program": "dft"}, "notes": ["Coordinates of k are in the reciprocal axes of the conventional cell."], "caution": "The crystal's structure or ground state is in some doubt; see the notes after the results.", "structure": {"cell": {"a": 3.147, "b": 5.354, "c": 8.473}, "sites": [["Zn", "4a", 0, 0, 0], ["F", "8f", 0, 0.1657, 0.3869]], "relaxed_in": "r²SCAN+rVV10", "starting_structure": "a calculated one from the Open Quantum Materials Database"}, "values": {"band_gap_eV": 6.53, "gap_type": "direct", "valence_top_at": "Γ", "conduction_bottom_at": "Γ", "least_direct_gap_eV": 6.53, "band_gap_with_spin_orbit_eV": 6.52}, "measured": ["Measured on ZnF2 (P42/mnm): band gap 7.0 eV."], "ground_state": {"method": "r²SCAN+rVV10", "program": "dft", "energy_above_hull_meV_per_atom": 101, "band_gap_eV": 4.63, "magnetic_order": "none"}, "notes_on_the_results": {"notes": ["The valence bands are as high at the zone-boundary point k = (0, 1, 0), to within 0.01 eV.", "The gap with spin–orbit coupling is HSE06's, less the 0.01 eV that the coupling takes from the gap in r²SCAN on this structure.", "The remaining notes are on the crystal's structure and ground state.", "The crystal lies 101 meV per atom above another structure of this formula, a measured one (COD 2103615) in space group P4_2/mnm."], "on_the_method": {"known_error": "In our tests on 19 halides to which it gave over 6 eV, HSE06 was 2 eV narrower than the measured gap on average."}}, "run_times": {"this_property": ["HSE06 single point with band energies (6 atoms, 72 k-points, bands at 3 k-points): 8 s on 16 vCPUs (Intel Xeon).", "r²SCAN single point, 2 runs (6 atoms): 5 s (120 k-points) and 12 s (576 k-points) on 4 vCPUs (Intel Xeon).", "r²SCAN single point with band energies, 2 runs (6 atoms, 120 k-points): 7 s (bands at 5 k-points) and 18 s (bands at 181 k-points) on 4 vCPUs (Intel Xeon).", "r²SCAN+SOC single point with band energies (6 atoms, 120 k-points, with a search for the band edges over many further k-points): 9 s on 16 vCPUs (Intel Xeon).", "Together these used 7.3 vCPU-minutes.", "Of these, the runs added for a study of the band edges with spin–orbit coupling (methods run: r²SCAN, r²SCAN+SOC) used 5.2 vCPU-minutes.", "A calculation may also rest on runs that weren't added for it."]}}